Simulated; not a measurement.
{"material": "amorphous SiO₂/largely crystalline HfO₂ with an oxide layer of 50% Po and 50% Zr", "family": "dipole layers between amorphous silica and largely crystalline hafnia", "design": {"dopant": "Zr", "codopant": "Po", "share": 50}, "added_cations_1e14_per_cm2": {"Po": 3.63, "Zr": 3.63}, "method": "Learned potentials made this structure. NEP89 quenched the two films, and PET-MAD relaxed them, and then, with every mass set to 25 u, melted the middle of the stack at 5000 K, held it at 3200 K for 4.5 ps, cooled it to 1400 K in 9 ps and then to 100 K, and relaxed it. r²SCAN at 500 eV (PAW, Γ point, dipole correction) then relaxed it for up to 12 steps, towards 0.12 eV/Å. Atoms tagged 0 stayed where the potentials put them, and those tagged 2 moved as one body. The undoped stacks' and crystalline oxides' values were calculated beforehand in the DFT code, with the same PAW files. A threshold shift is the vacuum step of a blank, which is the same stack with a layer of HfO₂, less this stack's.", "check_against_measurements": "This method missed its check: for six elements, differences between mean shifts were 0.32 V off, where 0.25 was allowed and predicting no change gives 0.44. That supports a large change's direction, and not its size. The other quantities are unchecked. No measured shift was compared for Po. No measured shift was compared for Zr.", "limits": "There is no silicon channel, gate metal or fixed charge, and the layer was put at the interface by hand. The potentials have no explicit long-range electrostatics. PET-MAD's energies favour large dipoles more than r²SCAN's do, so it probably exaggerates differences between layers. The slab's free faces can set its gap. The melt's height is fixed by an assumed volume for each oxide, which the added thickness mostly repeats.", "note": "This is one small glass. Its step scatters from glass to glass by 0.6 to 1.2 V, depending on the layer, so only the mean of many is a prediction. A state's shares are as the DFT code divides it among the atoms, and another division would give other shares.", "zero_of_the_shifts": "The blank only adds HfO₂ to HfO₂, which should shift nothing, yet its vacuum step lies 0.26 ± 0.05 V from that of the stack with no layer, for an unknown cause. So the zero of these shifts is unsure by about that much, and those from the blank were mostly more negative than the measured ones.", "threshold_shift_of_all_cells_V": {"mean": -0.656, "standard_error": 0.065, "cells": 125, "mean_from_the_stack_with_no_layer": -0.385}, "r2SCAN": {"vacuum_step_hafnia_less_silica_eV": -0.119, "slab_gap_eV": 3.292, "highest_filled_state_shares": {"Si": 0.0, "O": 0.95, "Hf": 0.04, "Po": 0.01, "Zr": 0.01}, "lowest_empty_state_shares": {"Si": 0.02, "O": 0.48, "Hf": 0.04, "Po": 0.43, "Zr": 0.03}, "threshold_shift_V": -0.502, "largest_force_left_eV_per_angstrom": 0.098, "dopants": {"Po": {"effective_coordination_number": 3.68, "oxygen_bond_angstrom": 2.098, "share_of_its_oxygens_on_Si": 0.13, "share_of_its_oxygens_on_Hf": 0.67}, "Zr": {"effective_coordination_number": 5.91, "oxygen_bond_angstrom": 2.105, "share_of_its_oxygens_on_Si": 0.45, "share_of_its_oxygens_on_Hf": 0.45}}, "Si_O_Si_bridges": 41, "oxygens_on_one_Si": 13, "O_O_bonds": 0}, "structure_from_the_learned_potentials": {"cell_angstrom": [10.5, 10.5, 30.0], "elements": "Si O O Si Si O O O O Si O O O Si O Si O Si O O O O Si O Si Si Si Si O O Si O O O Si Si Si Si O O O O Si O O O Si O O O O O O O O Si O O O O O O O O O Si O Si O Si O Si O O O Hf O O Hf O Hf Hf Hf O O Hf Hf O Hf O O O Hf O Hf O O O O O Hf Hf O O Hf O Hf O O O O O O Hf Hf O O Hf O O O O O Hf O Hf O O O Hf O Hf O O O Hf Hf O O Hf O O O O Po O O O Po O O O O O O O Zr Po O Po Zr O Zr O O O O Zr", "tags": "011110101110101011011100011100110011010010000101001111111101111000100001212211212121211222211211112122212211112111122122121122222212211212112121111111111111111111111111", "positions_angstrom": [[6.169, 8.598, 8.787], [1.643, 9.989, 10.894], [9.645, 3.09, 10.084], [0.022, 9.908, 10.905], [7.445, 4.499, 13.38], [3.147, 6.063, 7.028], [1.278, 7.399, 12.007], [7.966, 6.501, 6.285], [5.444, 8.044, 10.106], [7.748, 7.465, 12.735], [4.263, 3.404, 15.89], [3.481, 0.656, 8.448], [5.945, 4.238, 12.857], [1.668, 5.991, 7.718], [6.341, 8.249, 12.567], [1.436, 3.488, 6.419], [4.326, 8.465, 15.599], [4.913, 10.024, 15.588], [7.749, 8.847, 8.979], [1.146, 7.323, 15.403], [5.001, 1.444, 10.429], [10.311, 8.351, 10.094], [9.06, 3.06, 6.765], [9.16, 4.525, 7.409], [2.323, 1.757, 8.635], [9.895, 4.097, 11.345], [4.496, 4.922, 12.69], [0.907, 6.844, 10.569], [2.502, 4.258, 5.406], [5.231, 5.897, 5.628], [8.751, 7.809, 9.726], [8.498, 4.235, 12.146], [0.892, 1.212, 9.157], [1.892, 6.64, 9.198], [5.02, 7.926, 11.673], [0.537, 3.288, 13.976], [6.396, 6.218, 6.772], [2.715, 10.143, 12.135], [6.425, 4.864, 7.709], [9.197, 1.808, 7.798], [8.842, 8.113, 13.721], [5.918, 7.503, 7.628], [6.14, 3.351, 7.132], [2.119, 2.193, 7.083], [5.834, 2.175, 8.202], [2.839, 2.762, 9.779], [3.899, 4.96, 6.055], [3.919, 9.081, 11.933], [10.445, 3.09, 5.824], [4.702, 3.563, 6.383], [2.012, 9.864, 13.581], [3.116, 1.22, 12.102], [10.499, 5.497, 10.714], [0.472, 3.431, 12.345], [4.555, 6.389, 11.956], [3.743, 2.315, 11.075], [3.816, 3.754, 11.79], [10.041, 9.8, 12.389], [7.493, 2.953, 6.25], [3.658, 5.177, 14.065], [8.232, 7.257, 11.153], [9.433, 0.376, 10.137], [7.673, 3.725, 14.746], [9.209, 6.753, 8.616], [0.376, 6.528, 6.798], [5.028, 0.92, 8.866], [7.456, 6.114, 13.571], [9.854, 1.72, 9.28], [5.696, 10.062, 8.366], [9.309, 6.097, 7.168], [1.32, 4.409, 7.779], [3.051, 4.196, 15.241], [7.399, 10.08, 22.776], [9.098, 0.85, 20.992], [2.146, 2.344, 24.542], [5.65, 3.716, 23.067], [0.528, 3.253, 19.152], [6.962, 7.932, 18.579], [3.901, 6.299, 24.169], [2.15, 8.699, 20.931], [2.149, 3.714, 23.069], [5.544, 9.885, 19.182], [9.149, 8.966, 23.069], [5.626, 0.843, 20.615], [5.652, 5.154, 24.593], [7.49, 1.844, 20.466], [0.471, 7.226, 20.412], [7.398, 7.554, 22.585], [0.401, 6.301, 24.169], [0.396, 7.553, 22.585], [9.149, 7.595, 24.542], [5.652, 8.617, 20.835], [2.078, 9.938, 19.251], [5.651, 10.404, 24.592], [2.137, 4.554, 19.257], [3.82, 8.548, 18.878], [2.128, 6.1, 20.656], [9.168, 3.409, 21.02], [2.146, 7.594, 24.544], [7.414, 5.277, 19.37], [2.148, 8.965, 23.071], [7.401, 6.3, 24.169], [3.894, 7.553, 22.586], [8.166, 2.786, 18.828], [0.399, 1.051, 24.167], [0.399, 10.078, 22.779], [0.243, 1.857, 20.562], [5.542, 6.076, 20.689], [2.07, 0.914, 20.706], [0.515, 5.723, 18.574], [0.395, 2.302, 22.583], [7.462, 0.131, 19.116], [0.213, 0.38, 18.998], [9.312, 4.469, 19.257], [7.357, 6.982, 20.471], [9.149, 10.404, 24.593], [3.893, 2.302, 22.583], [5.511, 4.563, 19.0], [0.401, 4.83, 22.78], [2.15, 10.403, 24.593], [2.316, 3.498, 20.995], [5.647, 2.346, 24.538], [3.854, 5.78, 18.827], [3.904, 7.204, 20.446], [2.152, 5.152, 24.594], [3.9, 1.052, 24.167], [9.146, 2.346, 24.538], [3.9, 4.829, 22.779], [5.647, 7.595, 24.541], [9.15, 3.716, 23.067], [5.861, 2.797, 17.861], [7.4, 1.052, 24.166], [3.899, 10.078, 22.779], [8.127, 1.402, 16.326], [3.648, 3.215, 18.842], [5.649, 8.966, 23.068], [3.877, 2.029, 20.519], [7.395, 2.305, 22.582], [5.614, 3.382, 20.766], [0.121, 5.57, 16.381], [9.15, 5.154, 24.593], [9.105, 8.593, 20.565], [7.4, 4.831, 22.777], [3.812, 0.606, 18.963], [8.254, 0.01, 14.906], [7.974, 9.257, 16.437], [9.296, 4.264, 17.14], [2.065, 1.809, 16.946], [7.126, 7.153, 16.587], [2.144, 9.717, 16.998], [3.755, 0.644, 15.302], [5.335, 10.445, 17.116], [9.306, 6.114, 20.615], [6.14, 10.193, 14.579], [2.15, 4.946, 16.4], [6.421, 5.218, 17.099], [4.092, 1.842, 17.136], [9.146, 9.534, 18.637], [10.487, 9.868, 15.252], [2.729, 7.808, 16.79], [7.565, 3.25, 16.752], [10.472, 4.657, 14.622], [0.384, 8.508, 13.787], [10.498, 1.87, 14.509], [0.819, 8.314, 18.773], [2.118, 3.102, 14.418], [9.082, 6.858, 16.737], [1.58, 0.768, 15.37]]}, "structure_after_r2SCAN": {"cell_angstrom": [10.5, 10.5, 30.0], "elements": "Si O O Si Si O O O O Si O O O Si O Si O Si O O O O Si O Si Si Si Si O O Si O O O Si Si Si Si O O O O Si O O O Si O O O O O O O O Si O O O O O O O O O Si O Si O Si O Si O O O Hf O O Hf O Hf Hf Hf O O Hf Hf O Hf O O O Hf O Hf O O O O O Hf Hf O O Hf O Hf O O O O O O Hf Hf O O Hf O O O O O Hf O Hf O O O Hf O Hf O O O Hf Hf O O Hf O O O O Po O O O Po O O O O O O O Zr Po O Po Zr O Zr O O O O Zr", "tags": "011110101110101011011100011100110011010010000101001111111101111000100001212211212121211222211211112122212211112111122122121122222212211212112121111111111111111111111111", "positions_angstrom": [[6.169, 8.598, 8.787], [1.714, 9.914, 10.784], [9.688, 3.137, 9.972], [0.083, 9.918, 10.865], [7.554, 4.454, 13.221], [3.147, 6.063, 7.028], [1.319, 7.402, 11.976], [7.966, 6.501, 6.285], [5.505, 8.011, 10.099], [7.827, 7.389, 12.708], [4.532, 3.409, 15.616], [3.481, 0.656, 8.448], [6.051, 4.466, 12.647], [1.668, 5.991, 7.718], [6.325, 7.992, 12.611], [1.436, 3.488, 6.419], [4.656, 8.493, 15.191], [5.202, 10.07, 15.185], [7.749, 8.847, 8.979], [1.418, 7.296, 15.213], [5.014, 1.433, 10.426], [10.317, 8.355, 10.082], [9.06, 3.06, 6.765], [9.16, 4.525, 7.409], [2.323, 1.757, 8.635], [9.984, 4.106, 11.238], [4.532, 4.973, 12.573], [0.925, 6.871, 10.545], [2.502, 4.258, 5.406], [5.231, 5.897, 5.628], [8.756, 7.812, 9.711], [8.57, 4.216, 11.977], [0.892, 1.212, 9.157], [1.892, 6.64, 9.198], [5.033, 7.872, 11.634], [0.754, 3.283, 13.787], [6.396, 6.218, 6.772], [2.769, 10.1, 12.033], [6.425, 4.864, 7.709], [9.197, 1.808, 7.798], [8.913, 8.17, 13.587], [5.918, 7.503, 7.628], [6.14, 3.351, 7.132], [2.119, 2.193, 7.083], [5.834, 2.175, 8.202], [2.862, 2.774, 9.757], [3.899, 4.96, 6.055], [4.034, 9.116, 11.849], [10.445, 3.09, 5.824], [4.702, 3.563, 6.383], [2.134, 9.762, 13.482], [3.078, 1.198, 12.03], [10.526, 5.534, 10.663], [0.604, 3.409, 12.16], [4.403, 6.387, 11.77], [3.754, 2.302, 11.055], [3.884, 3.713, 11.793], [10.189, 9.869, 12.372], [7.493, 2.953, 6.25], [3.78, 5.272, 13.983], [8.25, 7.222, 11.119], [9.446, 0.379, 10.14], [7.762, 3.467, 14.432], [9.209, 6.753, 8.616], [0.376, 6.528, 6.798], [5.028, 0.92, 8.866], [7.774, 6.029, 13.602], [9.854, 1.72, 9.28], [5.696, 10.062, 8.366], [9.309, 6.097, 7.168], [1.32, 4.409, 7.779], [3.254, 4.175, 15.092], [7.742, 10.045, 22.391], [9.458, 0.782, 20.547], [2.488, 2.31, 24.156], [5.992, 3.681, 22.681], [0.837, 3.258, 18.76], [7.208, 7.919, 18.223], [4.244, 6.264, 23.784], [2.496, 8.667, 20.53], [2.492, 3.68, 22.684], [5.895, 9.856, 18.809], [9.491, 8.931, 22.684], [5.95, 0.798, 20.265], [5.995, 5.119, 24.207], [7.809, 1.778, 20.112], [0.779, 7.202, 20.026], [7.74, 7.519, 22.2], [0.744, 6.266, 23.784], [0.739, 7.518, 22.199], [9.492, 7.561, 24.157], [5.962, 8.59, 20.452], [2.397, 9.923, 18.873], [5.994, 10.369, 24.207], [2.453, 4.53, 18.855], [4.141, 8.495, 18.444], [2.453, 6.075, 20.253], [9.513, 3.345, 20.653], [2.489, 7.559, 24.159], [7.74, 5.304, 18.999], [2.491, 8.93, 22.685], [7.744, 6.266, 23.783], [4.237, 7.518, 22.2], [8.454, 2.791, 18.512], [0.742, 1.017, 23.782], [0.742, 10.044, 22.393], [0.589, 1.841, 20.17], [5.86, 6.047, 20.316], [2.402, 0.882, 20.326], [0.772, 5.751, 18.285], [0.738, 2.268, 22.197], [7.776, 0.104, 18.73], [0.572, 0.394, 18.562], [9.61, 4.461, 18.963], [7.689, 6.98, 20.109], [9.492, 10.369, 24.207], [4.235, 2.268, 22.198], [5.835, 4.56, 18.655], [0.744, 4.795, 22.394], [2.493, 10.368, 24.208], [2.638, 3.464, 20.596], [5.989, 2.311, 24.153], [4.188, 5.775, 18.434], [4.224, 7.171, 20.072], [2.495, 5.118, 24.209], [4.242, 1.017, 23.782], [9.489, 2.311, 24.153], [4.242, 4.794, 22.394], [5.99, 7.56, 24.155], [9.492, 3.682, 22.681], [6.17, 2.719, 17.548], [7.743, 1.017, 23.78], [4.241, 10.044, 22.394], [8.505, 1.355, 16.163], [3.978, 3.196, 18.481], [5.991, 8.932, 22.683], [4.209, 2.002, 20.155], [7.738, 2.27, 22.197], [5.951, 3.35, 20.393], [0.378, 5.608, 16.166], [9.493, 5.119, 24.207], [9.409, 8.541, 20.076], [7.743, 4.796, 22.391], [4.154, 0.565, 18.613], [8.508, 0.086, 14.646], [8.117, 9.258, 16.097], [9.533, 4.312, 16.841], [2.375, 1.778, 16.7], [7.396, 7.156, 16.28], [2.511, 9.679, 16.645], [4.006, 0.666, 14.95], [5.63, 10.447, 16.724], [9.623, 6.079, 20.332], [6.415, 10.328, 14.176], [2.379, 4.862, 16.302], [6.73, 5.18, 16.744], [4.42, 1.808, 16.823], [9.499, 9.576, 18.218], [10.651, 9.866, 15.17], [3.149, 7.805, 16.451], [7.854, 3.208, 16.49], [10.703, 4.663, 14.407], [0.488, 8.464, 13.752], [10.744, 1.853, 14.313], [1.116, 8.321, 18.384], [2.338, 3.125, 14.211], [9.362, 6.942, 16.438], [1.822, 0.746, 15.171]]}, "run_times": ["melt and quench of 2 cells with the learned potential PET-MAD, 64 runs (168 atoms): 2,238 to 5,325 s each on 4 vCPUs (AMD EPYC, Intel Xeon).", "r²SCAN relaxation, 127 runs (168 atoms): 553 to 5,381 s each on 16 vCPUs (AMD EPYC, Intel Xeon).", "HSE06 single point, 4 runs (168 atoms): 785 to 1,457 s each on 16 vCPUs (AMD EPYC, Intel Xeon)."]}